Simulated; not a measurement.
{"formula": "Cs6Mn3Cl14", "space_group": "P3", "property": "band gap", "method": {"name": "HSE06, without phonons or spin–orbit coupling", "program": "dft", "known_error": "In our tests on 44 magnetic insulators of 3d metals, HSE06 missed the measured gap, mostly an edge of absorption, by 0.7 eV on average, and was usually too wide."}, "notes": ["HSE06's band edges were sought on its k-mesh, at points where the ground state's bands lie at or near their edges, and where its own levels pointed to a narrower gap. So a place that symmetry doesn't fix is usually taken from those bands, and is only rough.", "HSE06 can hold up moments and open a false gap in a compound that is really a metal, as many with one d electron or a mixed valence are.", "Coordinates of k are in the reciprocal axes of the conventional cell.", "The remaining notes are on the crystal's structure and ground state.", "r²SCAN+U+rVV10 can choose the wrong magnetic order, or give one to a crystal that really has none."], "caution": "The crystal's structure or ground state is in some doubt; see the notes after the results.", "structure": {"cell": {"a": 12.214, "c": 6.226}, "sites": [["Cs", "3d", 0.0421, 0.4642, 0], ["Cs", "3d", 0.2904, 0.2086, 0.474], ["Mn", "1a", 0, 0, 0.0313], ["Mn", "1b", "1/3", "2/3", 0.5552], ["Mn", "1c", "2/3", "1/3", 0.7348], ["Cl", "1a", 0, 0, 0.6533], ["Cl", "1b", "1/3", "2/3", 0.1764], ["Cl", "3d", 0.0586, 0.2065, 0.1479], ["Cl", "3d", 0.1896, 0.7316, 0.6678], ["Cl", "3d", 0.4908, 0.2728, 0.9465], ["Cl", "3d", 0.5497, 0.1577, 0.5233]], "relaxed_in": "r²SCAN+U+rVV10 (U = 1.7 eV on Mn)", "starting_structure": "a calculated one from the Alexandria database"}, "values": {"band_gap_eV": 1.25, "gap_type": "direct", "valence_top_at": "near k = (0.33, 0.33, 0.49)", "conduction_bottom_at": "near k = (0.33, 0.33, 0.49)", "least_direct_gap_eV": 1.25, "sizes_of_the_largest_moments_within_atomic_spheres_μB": {"Mn": 4.33}}, "ground_state": {"method": "r²SCAN+U+rVV10", "program": "dft", "energy_above_hull_meV_per_atom": 73, "band_gap_eV": 0.39, "magnetic_order": "ferromagnetic", "kind_of_order_is_decided_in_this_method": false}, "notes_on_the_results": {"notes": ["Both edges belong to the majority spin.", "The valence bands are as high at L, to within 0.01 eV.", "The remaining notes are on the crystal's structure and ground state.", "The crystal's relaxation moved far from the starting structure.", "The magnetic order is undecided, since the lowest states are too close to rank with confidence."]}, "run_times": {"this_property": ["HSE06 single point with band energies (23 atoms, 16 k-points, bands at 1 k-point, spin-polarised): 69 s on 32 vCPUs (AMD EPYC)."]}}